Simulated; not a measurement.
{"formula": "Sr2Pt2In", "space_group": "C2/c", "property": "surface energy and work function", "of": {"face": "(1 1 0)", "termination": "half a plane of Sr, with Pt at 1.13 Å beneath it as cut"}, "method": {"name": "r²SCAN on a slab", "program": "dft", "known_error": "In our r²SCAN tests, work functions were 0.2 eV too low on average and up to 0.7 (37 faces of 16 crystals), and five elements' mean surface energies within 21% of measurement; compounds' are untested."}, "notes": ["The surface stress is rough: in our test on one face of a metal, it went from 0.8 to 1.9 N/m with the mesh and the thickness.", "The cut leaves half of one plane on each side, and a face that ends in a whole plane can have very different values.", "The cut breaks 16.4 Sr–Pt (3.21 to 3.26 Å), 14.4 Sr–Sr (3.80 to 3.86 Å), 12.3 Sr–In (3.52 to 3.62 Å) and 2.1 Pt–Pt (2.69 Å) bonds per nm², for the two new faces together.", "The slab is bare and stoichiometric. A learned potential (PET-OMat) chose its cut and starting positions, from which r²SCAN relaxed it. A reconstruction may have been missed, and no other thickness was tried.", "The values leave out spin–orbit coupling."], "values": {"surface_energy_J_per_m2": 0.83, "work_function_eV": 2.23, "tensile_surface_stress_averaged_over_directions_N_per_m": 0.9, "outer_atoms_move_out_from_slab_middle_A": {"Sr": -0.18}}, "structure": {"cell": {"a": 10.353, "b": 6.016, "c": 8.31, "beta": 103.2}, "sites": [["Sr", "8f", 0.1478, 0.1429, 0.1469], ["Pt", "8f", 0.1376, 0.3615, 0.502], ["In", "4e", 0, 0.6327, 0.25]], "relaxed_in": "r²SCAN", "starting_structure": "a measured one from the Crystallography Open Database", "slab": {"atoms": 30, "thickness_A": 15.5, "surface_cell": {"a": 5.99, "b": 8.31, "gamma": 101.4}}}, "ground_state": {"method": "r²SCAN", "program": "dft", "energy_above_hull_meV_per_atom": 0, "magnetic_order": "none"}, "notes_on_the_results": {"notes": ["Another cut of this face gives 0.92 J/m², as the mean of its two sides."]}, "run_times": {"this_property": ["The learned potential PET-OMat, first guess at the structure, which DFT may not use (10 atoms): 8 s on 4 vCPUs (Intel Xeon).", "The learned potential PET-OMat, screening and relaxations of candidate slabs, 3 runs (at most 112 atoms): from 31 s (1 face) to 2.7 min (15 faces) on 16 vCPUs, summing to 4.0 min.", "r²SCAN relaxation in a fixed cell, 6 runs (cell with vacuum): from 44 s (30 atoms, 28 k-points, 4 steps) to 2.5 min (30 atoms, 35 k-points, 6 steps) on 16 vCPUs (AMD EPYC), summing to 9.1 min.", "r²SCAN single point, 11 runs: from 22 s (10 atoms, 900 k-points) to 2.6 min (40 atoms, 60 k-points, cell with vacuum) on 16 vCPUs, summing to 16 min.", "Together these used 7.7 vCPU-hours.", "These runs were for 6 cuts of its faces together."]}}